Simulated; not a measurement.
{"formula": "KTlCu2Br4", "space_group": "I222", "property": "orbital make-up of the electronic states", "method": {"name": "r²SCAN+rVV10, with Löwdin's projections of the states", "program": "our DFT code", "known_error": "In our tests on 61 crystals, our DFT code and VASP agreed within 0.05 eV on a centre and 1 point on a share nine times in ten, but another choice of orbitals often changes a share by 10 to 60% of itself, and typically moves a centre by 0.1 eV, or by 0.3 for an early metal's d and 0.7 for a metal's p."}, "notes": ["Our DFT code projects the states on free atoms' orbitals, made orthogonal by Löwdin's method, and our own script averages over energy, so counts and shares are approximate.", "A shell's centre is the mean energy of the middle 80% of its filled states, over all its element's atoms, and its marks are the means around their 10% and 90% points. Its count includes its share of the bonds, so a formally empty shell has one too.", "Energies are from the valence-band top, and states are counted down to −12 eV, or −17 for K 3p, Tl 6s, Tl 6p and Br 4p. A shell may have gaps between its marks, so its centre is a mean and needn't be a level. Weight in a distant band can pull a mark far out, and the centre too.", "The shares of the highest filled and the lowest empty state are means over any states that are degenerate with them. Those within 0.3 eV can differ, since a flatter band nearby can outweigh that state.", "These states are calculated without spin–orbit coupling, which would split Br 4p and Tl 6p.", "The remaining notes are on the crystal's structure and ground state.", "r²SCAN binds monovalent Cu in halides too weakly against divalent Cu and the metal, by 0.3 to 0.5 eV for each Cu atom in our tests against measurement. So it makes the real CuCl, CuBr and CuI unstable, and halides with less Cu too stable.", "r²SCAN+rVV10 puts Cu's and Ag's filled d levels too high, so such a compound's gap is typically 1 to 2 eV too narrow, and can close.", "With spin–orbit coupling a gap in r²SCAN+rVV10 is usually too narrow, so it needn't be nearer the real one than the gap without."], "caution": "Some of these results are doubtful; see the notes after them.", "values": {"filled_shells": {"K 3p": {"electrons_per_atom": 6.0, "centre_eV": -13.5, "lower_mark_eV": -13.6, "upper_mark_eV": -13.4}, "Tl 6s": {"electrons_per_atom": 2.0, "centre_eV": -4.48, "lower_mark_eV": -5.8, "upper_mark_eV": -1.6}, "Tl 6p": {"electrons_per_atom": 0.9, "centre_eV": null, "lower_mark_eV": null, "upper_mark_eV": -1.5}, "Cu 3d": {"electrons_per_atom": 9.8, "centre_eV": -1.16, "lower_mark_eV": -2.8, "upper_mark_eV": -0.5}, "Br 4p": {"electrons_per_atom": 5.5, "centre_eV": -3.07, "lower_mark_eV": -4.7, "upper_mark_eV": -1.2}}, "shares_within_0.3_eV_of_the_valence_band_top_percent": {"Cu 3d": 70, "Br 4p": 22, "the rest": 8}, "shares_within_0.3_eV_of_the_conduction_band_bottom_percent": {"Br 4p": 22, "Cu 3d": 10, "Tl 6p": 9, "the rest": 58}, "shares_of_the_highest_filled_state_percent": {"Cu 3d": 66, "Br 4p": 23, "the rest": 11}, "shares_of_the_lowest_empty_state_percent": {"Br 4p": 26, "Cu 3d": 16, "Tl 6s": 1, "the rest": 57}}, "structure": {"cell": {"a": 7.757, "b": 7.747, "c": 7.721}, "sites": [["K", "2a", 0, 0, 0], ["Tl", "2c", 0, 0, 0.5], ["Cu", "4j", 0, 0.5, 0.3314], ["Br", "8k", 0.2046, 0.2996, 0.723]], "relaxed_in": "r²SCAN+rVV10", "starting_structure": "a calculated one from the Alexandria database"}, "ground_state": {"method": "r²SCAN+rVV10", "program": "our DFT code", "energy_above_hull_meV_per_atom": 53, "magnetic_order": "none"}, "notes_on_the_results": {"notes": ["Part of Tl 6p lies far down, among the s bands, which pull its lower mark down to −15.3 eV, and can pull its centre too, which comes out at −5.20 eV, so neither is given as a value.", "The highest energy at which K 3p holds most of the states is −13.42 eV, and the next band begins 2.40 eV above that.", "The rest of the states lies in shells that aren't named, such as most elements' outer s, or in no orbital, as between the atoms. At the conduction-band bottom it is so large that the named shells are a poor description. Most metals' empty p shells aren't projected on, so their neighbours' counts and shares take in part of that weight."]}, "run_times": {"this_property": ["Our DFT code, r²SCAN+rVV10 single point with density of states (8 atoms, 5×5×5 k-mesh, 10×10×10 k-mesh for the density of states): 25 s on 16 vCPUs (Intel Xeon)."]}}